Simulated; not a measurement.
{"formula": "Sc6Fe2Al", "space_group": "Immm", "property": "magnetic ground state among collinear orders", "method": {"name": "r²SCAN", "program": "dft", "known_error": "On metals of V to Ni other than oxides and halides in our tests, it told rightly whether a magnet has a net moment or is an antiferromagnet in 82 of 96, made strong magnets' net moments 14% too large on average, and gave moments to 13 of 22 that have no magnetic order. Its competing phases and elements may have used any of our builds. Put on one zero, their energies agreed within 0.13 meV per atom in nine of ten, but about one magnetic run in fifty ended in another state."}, "notes": ["The moments are spins alone, and a site's is that within a sphere whose radius is about 0.4 of its atom's shortest bond.", "A label such as Sc1 counts that element's sites, in the structure's order.", "Moments that are too large can reverse the polarisation's sign, as they do in iron.", "r²SCAN puts the magnetic metals Cr, Fe and Co too low in energy beside many of their compounds, so one that has been made can seem unstable, most of all where that element is among its competing phases.", "In our tests r²SCAN made most magnetic metals' net moments too large, a few by over half. A weak moment can be several times too large, and even a large one may not be real."], "caution": "Some of these results are doubtful; see the notes after them.", "structure": {"cell": {"a": 8.933, "b": 8.816, "c": 9.317}, "sites": [["Sc", "8l", 0, 0.2939, 0.2392], ["Sc", "8m", 0.2084, 0, 0.1842], ["Sc", "8n", 0.2804, 0.3147, 0], ["Fe", "4g", 0, 0.1301, 0], ["Fe", "4i", 0, 0, 0.3833], ["Al", "2b", 0, 0.5, 0.5], ["Al", "2d", 0.5, 0, 0.5]], "relaxed_in": "r²SCAN", "starting_structure": "a calculated one from the Alexandria database"}, "values": {"magnetic_order": "ferromagnetic", "kind_of_order_is_decided_in_this_method": true, "net_moment_μB_per_formula_unit": 2.13, "magnetisation_T": 0.14, "site_moments_μB": {"Sc1": -0.1, "Sc2": -0.21, "Sc3": -0.26, "Fe1": 2.25, "Fe2": 2.05}, "spin_polarisation_at_fermi_level_percent": -9, "list_of_orders": [{"order": "parallel spins", "energy_meV_per_magnetic_atom": 0}, {"order": "spins opposed in none of the Fe2–Fe2 pairs at 2.17 Å, none of the Fe1–Fe2 pairs at 3.75 Å, half at 5.64 Å and none of the Fe1–Fe1 pairs at 6.52 Å", "energy_meV_per_magnetic_atom": 13.8}, {"order": "spins opposed in none of the Fe2–Fe2 pairs at 2.17 Å, none of the Fe1–Fe2 pairs at 3.75 Å, half at 5.64 Å and all of the Fe1–Fe1 pairs at 6.52 Å", "energy_meV_per_magnetic_atom": 13.9}, {"order": "spins opposed in all of the Fe2–Fe2 pairs at 2.17 Å, none of the Fe1–Fe2 pairs at 3.75 Å, half at 5.64 Å and all of the Fe1–Fe1 pairs at 6.52 Å", "energy_meV_per_magnetic_atom": 107}]}, "ground_state": {"method": "r²SCAN", "program": "dft", "energy_above_hull_meV_per_atom": 54}, "notes_on_the_results": {"notes": ["By their coarse meshes of k-points, the list's energies can be several meV off.", "The polarisation is averaged over about 0.1 eV, and is negative since it favours the minority spin.", "The opposed moments on Sc are too small to count in the order's name, and over 0.5 μB they would make it ferrimagnetic.", "This is the lowest state found from 25 collinear starts. The list's distances and energies, per Fe, are from rougher runs with fewer k-points, on the structure relaxed from parallel spins. With the two compared states relaxed and with the full k-points, the best other state (spins opposed in none of the Fe2–Fe2 pairs at 2.17 Å, none of Fe1–Fe2 at 3.75 Å, half at 5.64 Å and all of Fe1–Fe1 at 6.52 Å) lies 9.9 meV per Fe higher. The list leaves out further states, from +26 up."]}}